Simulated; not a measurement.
{"formula": "ZnInGaO4", "space_group": "R3m", "property": "point defect", "of": {"defect": "Ce on Ga's site"}, "method": {"name": "DD-RSH-CAM supercell at one k-point, with the atoms relaxed from where r²SCAN left them after a search in PBEsol, and corrected for its size, with r²SCAN's changes of energy in a larger supercell of 175 atoms", "program": "VASP 6.6.1, with our DFT code for the band gap and the permittivities, and pydefect 0.10.1 for the correction", "known_error": "Levels of a 4f shell weren't checked against measurement, but in r²SCAN Eu's lay 1.1 and 2.9 eV nearer the valence band, in two crystals, than an empirical model of spectra puts them; those tests had no larger supercell and no relaxation in the hybrid. This method failed a later check on impurities of many sorts, though it would have passed without the cases in Ge. It missed 6 of 24 measured levels, and we allowed at most a fifth. With each missed one put at a band edge, it was off by 19% of the gap on average, and a guess of mid-gap by 28%. That leaves out 82 more, which it hadn't settled or hadn't been run for. Of the 17 in hosts other than Ge it missed 3, and was off by 14%, against that guess's 25%."}, "notes": ["Charges from +1 to −1 were calculated, in a supercell of 63 atoms whose images lie 9.9 Å apart. There, at one mean-value k-point, away from Γ, VASP relaxed eleven defect structures with PBEsol, and then, with r²SCAN, the best at each charge that the defect held. A relaxation stops, often at its first step in the second functional, once it is predicted to gain under 4 meV more in the first or 8 meV in the second, and that gain is counted. One that runs out of steps may have up to 50 meV left. The size correction (after Kumagai and Oba) uses a static permittivity of 9.4 to 13.0 by axis.", "Only the nearest neighbours are listed, so longer bonds may be left out.", "In our tests on nine oxides of Zn, Cd or main-group metals, DD-RSH-CAM's gap was always wider than the measured one, by 0.7 eV on average. So this gap may be too wide, and levels may lie nearer one edge or both than is given.", "The remaining notes are on the crystal's structure and ground state.", "The gap of an oxide of Zn, Cd, In or tetravalent Sn in r²SCAN is often half the real one."], "values": {"host_band_gap_eV": 4.47, "stable_charges": [1, 0], "further_charges_may_be_stable": true, "transition_levels": [{"charges": "+1/0", "above_valence_band_eV": 3.7, "below_conduction_band_eV": 0.77}], "capture_of_a_carrier": {"charge_before": 0, "captures": "hole", "zero_phonon_line_eV": 3.7, "relaxation_energy_eV": 1.19, "mean_phonon_energy_meV": 78, "huang_rhys_factor": 15.3, "classical_barrier_to_nonradiative_capture_eV": 1.33, "emission_peak_if_radiative_eV": 2.51, "emission_width_at_300_K_eV": 0.75}}, "structure": {"cell": {"a": 3.311, "c": 25.764}, "sites": [["Zn", "3a", 0, 0, 0], ["In", "3a", 0, 0, 0.2157], ["Ga", "3a", 0, 0, 0.4316], ["O", "3a", 0, 0, 0.0977], ["O", "3a", 0, 0, 0.3553], ["O", "3a", 0, 0, 0.5074], ["O", "3a", 0, 0, 0.9235]], "relaxed_in": "r²SCAN", "starting_structure": "a calculated one from the Materials Project"}, "ground_state": {"method": "r²SCAN", "program": "our DFT code", "energy_above_hull_meV_per_atom": 22, "magnetic_order": "none"}, "notes_on_the_results": {"notes": ["VASP then relaxed the perfect cell and three of the defect's structures in DD-RSH-CAM, on the same lattice. The perfect cell's atoms moved by up to 0.02 Å, which gained 0.05 eV, and the defect's structures were given the same moves beforehand. The valence-band top is the perfect cell's highest level, moved by r²SCAN's step from its k-point to the true top. The gap of 4.47 eV is DD-RSH-CAM's by our DFT code on r²SCAN's structure, plus the 0.05 eV by which relaxing widened it at the cell's k-point. DD-RSH-CAM's share of exact exchange falls from 100% at short range to 24% at long range, which is the inverse of the crystal's electronic permittivity, and is half way between at 0.3 Å.", "With r²SCAN, VASP also relaxed the states that are stable or nearly so in a larger supercell, of 175 atoms whose images lie 12.8 Å apart, and corrected them likewise. That changed their energies by −0.16 eV at +1 and −0.24 eV at 0. DD-RSH-CAM wasn't run in that cell, and its energies at those charges are given the same changes.", "As the Fermi level rises through the gap, the defect's charge goes from +1 to 0. (+1/0) lies 3.70 eV above the valence-band top and 0.77 eV below the conduction-band bottom. No negative state was found to be stable in the gap (but no starting structure put a second electron into the first one's distortion).", "Counting from the valence-band top, the study from r²SCAN's energies, in HSE06's gap of 3.0 eV, has (+1/0) at 1.91 eV. That puts (+1/0) 1.10 eV below HSE06's conduction-band bottom. That study's energy at a charge of 0 isn't plain r²SCAN's, whose self-interaction tends to spread a carrier. The trapped electron's energy is taken from its orbital, as calculated in the same structure without that carrier. Not all of that study's levels are settled.", "At a charge of +1, it has 5 O at 2.11 to 2.14 Å, where Ga had 5 O at 1.91 to 1.96 Å. At a charge of 0, with one unpaired electron and 95% of the atoms' spin on one Ce, it has 5 O at 2.19 to 2.26 Å, where Ga had 5 O at 1.91 to 1.96 Å.", "The defect's own relaxation in DD-RSH-CAM gained 0.05 eV at +1 and 0.07 eV at 0. With self-interaction taken out, the study in r²SCAN traps an electron 1.10 eV from the conduction-band bottom, at a charge of 0. Methods can differ by half an eV or more on such a carrier, even on one structure.", "At a charge of 0 the defect can capture a hole from the valence-band top, which frees 3.70 eV. The atoms then move, by 1.3 amu^½ Å in mass-weighted distance, and give 1.19 eV to phonons, so the emission peaks at 2.51 eV. Of that relaxation, 0.35 eV is the correction for the cell's size, mostly for the ions' polarisation beyond it. The motion and its forces are only those within the cell. By the forces that set off that motion, the phonons' mean energy is 78 meV, and so the Huang–Rhys factor is 15. That makes the band 0.72 eV wide at half its height in the cold, and 0.75 eV at 300 K. The two states' parabolas cross 1.3 eV up, which is the classical barrier to capture without light. Any error in DD-RSH-CAM's gap passes into these energies. Stiff modes rule the phonons' mean energy, so the Huang–Rhys factor is a lower bound. This isn't the light of a transition within Ce's own d or f shells, which wasn't calculated. This hybrid's light wasn't checked against measurement.", "Where Ce has a partly filled d or f shell, its levels are less sure, since its starting structures and spins come from semilocal functionals, and a hybrid too can misplace such a shell. Spin–orbit coupling is left out, though it is strong in the f shell of Ce. At a charge of −1 the extra electrons spread widely from each of the search's usual starting structures that settled in PBEsol, whose conduction band lies too low. So four distorted starting structures were relaxed again at a k-point where that band lies 1.12 eV higher. None gave a settled structure with those electrons localised in the gap. A DX centre isn't ruled out.", "The functionals r²SCAN, HSE06 and DD-RSH-CAM agree that this defect can turn positive (a donor level), and that it is stable at a charge of +1 and 0. A level counts here however deep it is, and needn't dope the crystal. Further charges may be stable in each. No level has a value in two of them. These results aren't independent: each hybrid starts from r²SCAN's structures and spins and tries no other charge, and r²SCAN takes HSE06's band edges.", "Across a series of dopants on Ga's site in this crystal, r²SCAN and HSE06 agree on the trend of the levels that both give as values. Among 9 dopants, 36 pairs of those levels have the same charges and lie at least 5% of the gap apart in some functional, and both put 36 of these pairs in the same order. That leaves out any level that one of them doesn't settle, on which they may agree less. On whether a dopant can turn positive, negative, both or neither anywhere in the gap, they agree for 14 of the 14 whose stable charges both give. DD-RSH-CAM has too few of those levels to be compared."]}, "run_times": {"this_property": ["Our DFT code, r²SCAN DFPT permittivity and Born charges with their ground state (7 atoms, 256 k-points, further k-points of its own for the field's response): 12 s on 16 vCPUs (AMD EPYC).", "Our DFT code, RPA@r²SCAN dielectric matrix at one q-point with its ground state (7 atoms, 16 k-points, 732 empty bands, 150 eV screening cutoff): 9 s on 4 vCPUs (AMD EPYC).", "Our DFT code, DD-RSH-CAM single point (7 atoms, 121 k-points): 15 s on 16 vCPUs (AMD EPYC).", "Our DFT code, DD-RSH-CAM's screened stand-in single point with band energies (7 atoms, 121 k-points, bands at 3 k-points): 36 s on 16 vCPUs (AMD EPYC).", "Our DFT code, r²SCAN single point (7 atoms, 121 k-points): 4 s on 4 vCPUs (AMD EPYC).", "Our DFT code, HSE06 single point with band energies (7 atoms, 121 k-points, bands at 3 k-points): 31 s on 16 vCPUs (AMD EPYC).", "Our DFT code, r²SCAN single point with band energies (7 atoms, 432 k-points, bands at 4 k-points): 5 s on 4 vCPUs (AMD EPYC).", "Our DFT code, r²SCAN DFPT Γ-point phonons, permittivity and Born charges with their ground state (7 atoms, 256 k-points, further k-points of its own for the field's response): 15 s on 16 vCPUs (AMD EPYC).", "pydefect, finite-size charge corrections, 21 runs: 2 to 4 s each on 4 vCPUs, summing to 58 s.", "Its runs, timed or not, include those on the perfect crystal, and the semilocal search for the defect's structures."]}}